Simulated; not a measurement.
{"material": "amorphous SiO₂/largely crystalline HfO₂ with an oxide layer of 75% Dy and 25% Lu", "family": "dipole layers between amorphous silica and largely crystalline hafnia", "design": {"dopant": "Dy", "codopant": "Lu", "share": 25}, "added_cations_1e14_per_cm2": {"Dy": 5.44, "Lu": 1.81}, "method": "Learned potentials made this structure. NEP89 quenched the two films, and PET-MAD relaxed them, and then, with every mass set to 25 u, melted the middle of the stack at 5000 K, held it at 3200 K for 4.5 ps, cooled it to 1400 K in 9 ps and then to 100 K, and relaxed it. r²SCAN in our DFT code at 500 eV (PAW, Γ point, dipole correction) then relaxed it for up to 12 steps, towards 0.12 eV/Å. Atoms tagged 0 stayed where the potentials put them, and those tagged 2 moved as one body. The undoped stacks' and crystalline oxides' values were calculated beforehand in our DFT code, with the same PAW files. A threshold shift is the vacuum step of a blank, which is the same stack with a layer of HfO₂, less this stack's. The learned potential is poor for open 4f shells, so it melted Y in place of Dy, and only the DFT relaxation tells the two apart. There Dy is trivalent, with its 4f electrons held in the core, so their levels are left out of the gap.", "check_against_measurements": "This method missed its check: for six elements, differences between mean shifts were 0.32 V off, where 0.25 was allowed and predicting no change gives 0.44. That supports a large change's direction, and not its size. The other quantities are unchecked. Measured with Dy alone, in other stacks: about −0.25 V from a 1 nm cap, of which an unknown share reached the interface (Van Elshocht et al., Journal of Vacuum Science and Technology B 27, 209, 2009). No measured shift was compared for Lu.", "limits": "There is no silicon channel, gate metal or fixed charge, and the layer was put at the interface by hand. The potentials have no explicit long-range electrostatics. PET-MAD's energies favour large dipoles more than r²SCAN's do, so it probably exaggerates differences between layers. The slab's free faces can set its gap. The melt's height is fixed by an assumed volume for each oxide, which the added thickness mostly repeats.", "note": "This is one small glass. Its step scatters from glass to glass by 0.6 to 1.2 V, depending on the layer, so only the mean of many is a prediction. A state's shares are as our DFT code divides it among the atoms, and another division would give other shares.", "caution": "Some of these results are doubtful; see the notes after them.", "zero_of_the_shifts": "The blank only adds HfO₂ to HfO₂, which should shift nothing, yet its vacuum step lies 0.26 ± 0.05 V from that of the stack with no layer, for an unknown cause. So the zero of these shifts is unsure by about that much, and those from the blank were mostly more negative than the measured ones.", "threshold_shift_of_all_cells_V": {"mean": -0.38, "standard_error": 0.07, "cells": 128, "mean_from_the_stack_with_no_layer": -0.116}, "r2SCAN": {"vacuum_step_hafnia_less_silica_eV": -1.509, "slab_gap_eV": 4.201, "highest_filled_state_shares": {"O": 0.96, "Si": 0.0, "Hf": 0.04, "Dy": 0.0, "Lu": 0.0}, "lowest_empty_state_shares": {"O": 0.49, "Si": 0.01, "Hf": 0.44, "Dy": 0.05, "Lu": 0.01}, "threshold_shift_V": 0.047, "largest_force_left_eV_per_angstrom": 0.048, "dopants": {"Dy": {"effective_coordination_number": 4.94, "oxygen_bond_angstrom": 2.237, "share_of_its_oxygens_on_Si": 0.45, "share_of_its_oxygens_on_Hf": 0.76}, "Lu": {"effective_coordination_number": 5.05, "oxygen_bond_angstrom": 2.248, "share_of_its_oxygens_on_Si": 0.55, "share_of_its_oxygens_on_Hf": 0.55}}, "Si_O_Si_bridges": 38, "oxygens_on_one_Si": 20, "O_O_bonds": 0}, "structure_from_the_learned_potentials": {"cell_angstrom": [10.5, 10.5, 29.0], "elements": "O Si O O O O O O O O O O O Si Si Si O O Si Si O O O O Si Si O Si Si O Si O Si O O O O Si O Si Si O O O Si O O O O O Si O O O O O O O Si O Si O Si O O Si Si Si Si O O O Hf O O Hf Hf O O O O O O O O O O O O Hf O O O Hf O Hf O O O O O O Hf O Hf O O Hf Hf Hf O O Hf O O O Hf Hf O O O O Hf O Hf Hf O Hf O Hf O Hf O O Hf Hf O O O Hf O O O Hf O Dy O O O O Lu O O Dy Dy O O Lu Dy Dy O O O Dy", "tags": "01100111000100001100110111110001100100111000001010010110000111100011001111121122222111212221111211212221112211212222112211212122112221122211121211111111111111111111", "positions_angstrom": [[9.02, 7.674, 5.934], [5.169, 8.827, 13.127], [5.516, 5.972, 10.19], [6.569, 7.898, 8.543], [5.704, 0.952, 7.585], [9.989, 6.103, 15.936], [7.831, 2.169, 14.139], [2.718, 1.747, 9.491], [7.184, 9.766, 5.996], [5.627, 4.313, 5.367], [6.888, 3.154, 7.252], [9.35, 3.681, 12.502], [9.786, 10.264, 5.893], [10.114, 6.482, 6.272], [3.222, 9.884, 6.214], [6.782, 3.162, 5.624], [5.203, 6.981, 16.801], [8.119, 7.62, 17.451], [4.653, 4.762, 6.633], [9.652, 3.538, 5.908], [7.36, 4.59, 14.297], [3.234, 6.98, 11.376], [3.261, 10.345, 7.766], [5.788, 2.979, 9.567], [7.833, 3.491, 13.18], [4.829, 6.539, 11.526], [1.571, 9.73, 9.815], [1.195, 9.478, 16.502], [9.175, 4.836, 8.53], [6.327, 1.685, 5.133], [5.993, 0.391, 6.061], [7.381, 9.572, 10.421], [8.463, 6.286, 16.512], [0.166, 2.249, 5.766], [3.303, 5.57, 6.209], [2.553, 9.982, 15.742], [5.41, 5.811, 7.599], [2.508, 6.942, 6.626], [1.138, 8.376, 11.993], [5.704, 2.67, 11.131], [8.012, 8.56, 9.311], [2.224, 7.022, 8.218], [3.272, 8.268, 6.133], [9.987, 6.098, 7.864], [8.67, 9.215, 6.424], [1.891, 0.118, 5.592], [9.303, 7.843, 10.014], [4.352, 3.371, 7.47], [0.592, 5.556, 11.976], [10.084, 5.055, 5.461], [0.534, 0.724, 6.296], [9.821, 4.384, 9.932], [1.067, 7.062, 5.914], [1.357, 8.051, 17.241], [6.688, 3.598, 12.019], [8.748, 9.251, 8.046], [8.274, 3.358, 5.052], [9.363, 3.619, 7.491], [5.638, 2.512, 8.058], [2.324, 0.912, 11.883], [7.187, 10.453, 11.765], [4.983, 5.704, 12.912], [10.498, 4.207, 11.385], [4.597, 10.316, 5.493], [0.81, 0.624, 7.925], [6.348, 6.304, 8.799], [2.62, 2.235, 11.036], [2.497, 7.805, 12.645], [2.168, 0.381, 8.815], [7.698, 5.417, 8.794], [6.107, 10.097, 12.947], [4.098, 2.804, 11.519], [3.254, 3.525, 15.915], [4.064, 1.725, 15.396], [5.106, 4.358, 15.7], [2.023, 0.787, 23.515], [1.656, 10.322, 19.838], [8.883, 2.486, 18.489], [3.772, 7.186, 23.947], [3.772, 9.993, 23.888], [7.27, 9.995, 23.895], [7.273, 1.936, 23.946], [3.772, 4.744, 23.893], [5.384, 5.02, 19.0], [7.479, 3.555, 20.286], [2.584, 5.886, 18.719], [9.012, 4.79, 21.939], [9.731, 1.888, 16.018], [9.021, 7.512, 22.132], [9.021, 0.79, 23.518], [5.52, 10.038, 21.934], [4.265, 8.171, 19.92], [5.535, 9.7, 17.677], [4.439, 6.64, 18.604], [0.479, 8.792, 20.28], [2.022, 6.038, 23.52], [8.014, 4.874, 17.228], [8.956, 10.258, 18.751], [9.011, 10.039, 21.933], [8.644, 0.079, 12.473], [7.27, 4.746, 23.901], [5.521, 4.79, 21.938], [5.523, 0.789, 23.519], [2.075, 3.251, 14.349], [5.638, 3.103, 19.522], [2.416, 2.542, 17.528], [3.772, 1.934, 23.945], [0.273, 3.375, 22.42], [6.617, 8.609, 16.322], [0.954, 6.13, 17.459], [2.02, 4.786, 21.937], [5.611, 7.92, 11.865], [3.774, 8.624, 22.417], [2.023, 2.26, 22.128], [5.522, 7.511, 22.134], [2.019, 10.035, 21.932], [5.755, 5.949, 14.732], [9.139, 4.405, 19.32], [0.27, 9.994, 23.885], [0.273, 7.186, 23.945], [6.628, 1.076, 19.894], [7.503, 6.846, 15.301], [0.273, 8.623, 22.415], [2.139, 5.244, 16.102], [7.272, 3.38, 22.422], [8.638, 1.133, 19.99], [7.274, 7.188, 23.948], [3.773, 3.375, 22.419], [9.922, 6.237, 18.919], [9.168, 0.486, 14.672], [0.274, 1.935, 23.944], [9.021, 6.04, 23.523], [5.524, 2.262, 22.133], [0.098, 3.712, 20.411], [0.244, 2.013, 17.677], [5.523, 6.039, 23.523], [9.022, 2.263, 22.131], [0.271, 4.744, 23.89], [10.306, 9.624, 15.743], [5.514, 9.822, 19.742], [3.835, 3.082, 20.322], [2.022, 7.509, 22.13], [7.554, 10.079, 15.485], [7.272, 8.629, 22.419], [0.434, 1.334, 19.791], [0.966, 5.262, 14.191], [1.257, 3.143, 11.212], [5.46, 8.125, 14.554], [2.277, 6.888, 13.914], [1.293, 0.086, 17.766], [3.856, 0.684, 17.238], [6.418, 1.249, 11.216], [3.617, 0.261, 19.418], [2.523, 0.94, 14.035], [0.292, 10.319, 11.658], [0.362, 4.056, 17.952], [3.543, 9.081, 13.027], [0.988, 7.554, 9.826], [7.034, 3.099, 16.168], [9.031, 8.236, 19.42], [0.421, 0.577, 13.639], [5.526, 2.377, 17.676], [7.101, 8.668, 20.286], [2.063, 3.984, 19.637]]}, "structure_after_r2SCAN": {"cell_angstrom": [10.5, 10.5, 29.0], "elements": "O Si O O O O O O O O O O O Si Si Si O O Si Si O O O O Si Si O Si Si O Si O Si O O O O Si O Si Si O O O Si O O O O O Si O O O O O O O Si O Si O Si O O Si Si Si Si O O O Hf O O Hf Hf O O O O O O O O O O O O Hf O O O Hf O Hf O O O O O O Hf O Hf O O Hf Hf Hf O O Hf O O O Hf Hf O O O O Hf O Hf Hf O Hf O Hf O Hf O O Hf Hf O O O Hf O O O Hf O Dy O O O O Lu O O Dy Dy O O Lu Dy Dy O O O Dy", "tags": "01100111000100001100110111110001100100111000001010010110000111100011001111121122222111212221111211212221112211212222112211212122112221122211121211111111111111111111", "positions_angstrom": [[9.02, 7.674, 5.934], [5.265, 8.752, 13.139], [5.555, 5.926, 10.193], [6.569, 7.898, 8.543], [5.704, 0.952, 7.585], [10.178, 6.001, 15.886], [7.956, 2.095, 14.148], [2.742, 1.746, 9.469], [7.184, 9.766, 5.996], [5.627, 4.313, 5.367], [6.888, 3.154, 7.252], [9.412, 3.598, 12.463], [9.786, 10.264, 5.893], [10.114, 6.482, 6.272], [3.222, 9.884, 6.214], [6.782, 3.162, 5.624], [5.402, 6.826, 16.768], [8.32, 7.545, 17.391], [4.653, 4.762, 6.633], [9.652, 3.538, 5.908], [7.475, 4.507, 14.28], [3.317, 6.911, 11.408], [3.261, 10.345, 7.766], [5.817, 2.951, 9.573], [7.919, 3.402, 13.168], [4.904, 6.47, 11.553], [1.581, 9.714, 9.792], [1.372, 9.356, 16.467], [9.175, 4.836, 8.53], [6.327, 1.685, 5.133], [5.993, 0.391, 6.061], [7.404, 9.551, 10.424], [8.652, 6.208, 16.451], [0.166, 2.249, 5.766], [3.303, 5.57, 6.209], [2.717, 9.868, 15.696], [5.41, 5.811, 7.599], [2.508, 6.942, 6.626], [1.222, 8.337, 11.963], [5.733, 2.622, 11.133], [8.014, 8.549, 9.305], [2.224, 7.022, 8.218], [3.272, 8.268, 6.133], [9.987, 6.098, 7.864], [8.67, 9.215, 6.424], [1.891, 0.118, 5.592], [9.298, 7.824, 10.009], [4.352, 3.371, 7.47], [0.627, 5.523, 11.97], [10.084, 5.055, 5.461], [0.534, 0.724, 6.296], [9.839, 4.384, 9.924], [1.067, 7.062, 5.914], [1.535, 7.926, 17.204], [6.754, 3.503, 12.028], [8.748, 9.251, 8.046], [8.274, 3.358, 5.052], [9.363, 3.619, 7.491], [5.638, 2.512, 8.058], [2.349, 0.882, 11.832], [7.231, 10.425, 11.77], [5.074, 5.623, 12.928], [10.536, 4.18, 11.364], [4.597, 10.316, 5.493], [0.81, 0.624, 7.925], [6.348, 6.304, 8.799], [2.653, 2.222, 11.018], [2.564, 7.753, 12.639], [2.168, 0.381, 8.815], [7.698, 5.417, 8.794], [6.198, 10.027, 12.98], [4.13, 2.777, 11.521], [3.41, 3.393, 15.838], [4.238, 1.604, 15.332], [5.259, 4.239, 15.679], [2.244, 0.682, 23.46], [1.868, 10.234, 19.797], [9.091, 2.384, 18.406], [3.992, 7.081, 23.892], [3.992, 9.888, 23.833], [7.491, 9.89, 23.84], [7.494, 1.831, 23.891], [3.993, 4.638, 23.838], [5.654, 4.872, 18.949], [7.722, 3.384, 20.231], [2.804, 5.695, 18.658], [9.233, 4.685, 21.884], [9.944, 1.8, 15.943], [9.242, 7.406, 22.077], [9.242, 0.684, 23.463], [5.741, 9.933, 21.879], [4.51, 8.011, 19.85], [5.733, 9.596, 17.624], [4.656, 6.459, 18.563], [0.702, 8.7, 20.234], [2.243, 5.933, 23.465], [8.195, 4.796, 17.164], [9.225, 10.215, 18.718], [9.232, 9.934, 21.879], [8.709, 0.08, 12.437], [7.491, 4.64, 23.846], [5.742, 4.684, 21.884], [5.744, 0.683, 23.464], [2.218, 3.11, 14.288], [5.853, 2.942, 19.489], [2.598, 2.416, 17.466], [3.993, 1.829, 23.89], [0.494, 3.269, 22.365], [6.8, 8.508, 16.27], [1.164, 5.997, 17.419], [2.24, 4.68, 21.882], [5.702, 7.843, 11.884], [3.995, 8.518, 22.362], [2.244, 2.154, 22.073], [5.743, 7.406, 22.079], [2.24, 9.929, 21.877], [5.898, 5.86, 14.734], [9.346, 4.307, 19.235], [0.491, 9.888, 23.83], [0.494, 7.081, 23.89], [6.84, 0.947, 19.836], [7.671, 6.756, 15.248], [0.494, 8.518, 22.361], [2.312, 5.113, 16.028], [7.493, 3.274, 22.368], [8.842, 1.086, 19.952], [7.494, 7.082, 23.893], [3.994, 3.27, 22.364], [10.112, 6.144, 18.841], [9.328, 0.398, 14.654], [0.495, 1.829, 23.89], [9.242, 5.935, 23.468], [5.745, 2.156, 22.079], [0.279, 3.624, 20.361], [0.434, 1.875, 17.609], [5.744, 5.934, 23.468], [9.243, 2.158, 22.076], [0.492, 4.639, 23.836], [10.464, 9.53, 15.746], [5.735, 9.684, 19.683], [4.056, 2.953, 20.274], [2.243, 7.403, 22.075], [7.726, 9.968, 15.435], [7.492, 8.523, 22.365], [0.697, 1.285, 19.736], [1.094, 5.152, 14.157], [1.301, 3.136, 11.179], [5.584, 8.041, 14.556], [2.315, 6.852, 13.914], [1.498, -0.036, 17.731], [4.044, 0.559, 17.183], [6.384, 1.174, 11.223], [3.833, 0.12, 19.379], [2.68, 0.812, 13.972], [0.345, 10.274, 11.629], [0.555, 3.937, 17.898], [3.634, 9.019, 13.026], [0.973, 7.525, 9.814], [7.174, 3.032, 16.144], [9.266, 8.167, 19.346], [0.562, 0.414, 13.622], [5.7, 2.234, 17.644], [7.333, 8.555, 20.224], [2.246, 3.78, 19.565]]}, "notes_on_the_results": {"known_limit": "Where our DFT code holds a lanthanide's 4f shell in the core, it uses pslibrary's PAW files with an added f projector. That projector was set by agreement with VASP, so a repeat in VASP isn't wholly independent. "}, "run_times": ["melt and quench of 2 cells with the learned potential PET-MAD, 64 runs (164 atoms): 1,991 to 6,834 s each on 4 vCPUs (AMD EPYC, Intel Xeon).", "r²SCAN relaxation in our DFT code, 128 runs (164 atoms): 151 to 884 s each on 16 vCPUs (AMD EPYC, Intel Xeon).", "HSE06 single point in our DFT code, 4 runs (164 atoms): 485 to 964 s each on 16 vCPUs (AMD EPYC, Intel Xeon)."]}